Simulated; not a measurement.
{"formula": "LuFe4B", "space_group": "P6/mmm", "property": "orbital make-up of the electronic states", "method": {"name": "r²SCAN, with Löwdin's projections of the states", "program": "our DFT code", "known_error": "In our tests on 61 crystals, our DFT code and VASP agreed within 0.05 eV on a centre and 1 point on a share nine times in ten, but another choice of orbitals often changes a share by 10 to 60% of itself, and typically moves a centre by 0.1 eV, or by 0.3 for an early metal's d and 0.7 for a metal's p."}, "notes": ["Our DFT code projects the states on free atoms' orbitals, made orthogonal by Löwdin's method, and our own script averages over energy, so counts and shares are approximate.", "A shell's centre is the mean energy of the middle 80% of its filled states, over all its element's atoms, and its marks are the means around their 10% and 90% points. Its count includes its share of the bonds, so a formally empty shell has one too.", "Energies are from the Fermi level, and states are counted down to −12 eV, or −17 for Lu 5d and B 2p. A shell may have gaps between its marks, so its centre is a mean and needn't be a level. Weight in a distant band can pull a mark far out, and the centre too.", "Densities of states are of both spins, and are converged to about 5%, except beside narrow peaks and in dips. Those at the Fermi level are averaged over about 0.1 eV, so beside a steep edge they take in its tail.", "The rest of the states lies in shells that aren't named, such as most elements' outer s, or in no orbital, as between the atoms. Most metals' empty p shells aren't projected on, so their neighbours' counts and shares take in part of that weight.", "The d shell of Lu is wide enough to take in part of the neighbours' states, so its weight in the filled states and at the Fermi level can be too high.", "r²SCAN puts Lu's filled 4f levels too high, so their centre is too shallow.", "These states are calculated without spin–orbit coupling, which would split Lu 4f.", "The remaining notes are on the crystal's structure and ground state.", "r²SCAN puts the magnetic metals Cr, Fe and Co too low in energy beside many of their compounds, so one that has been made can seem unstable, most of all where that element is among its competing phases.", "r²SCAN can give a metal moments that are too large, or that the real one lacks, and can choose the wrong order."], "values": {"filled_shells": {"Lu 5d": {"electrons_per_atom": 2.3, "centre_eV": -2.67, "lower_mark_eV": -6.3, "upper_mark_eV": -0.5}, "Lu 4f": {"electrons_per_atom": 14.0, "centre_eV": -4.43, "lower_mark_eV": -4.5, "upper_mark_eV": -4.3}, "Fe 3d": {"electrons_per_atom": 6.7, "centre_eV": -2.57, "lower_mark_eV": -4.5, "upper_mark_eV": -0.9}, "B 2p": {"electrons_per_atom": 2.8, "centre_eV": -3.99, "lower_mark_eV": -6.3, "upper_mark_eV": -1.3}}, "states_at_the_fermi_level_per_eV_per_atom": 0.36, "mean_states_per_eV_per_atom_in_ranges_from_the_fermi_level": {"−1.5 to 0 eV": 0.94, "−0.3 to 0 eV": 0.42, "0 to 0.3 eV": 0.48, "0 to 1.5 eV": 0.72}, "shares_at_the_fermi_level_percent": {"Fe 3d": 63, "Lu 5d": 12, "B 2p": 9, "the rest": 16}, "states_at_the_fermi_level_per_eV_per_atom_of_its_element": {"Lu 5d": 0.25, "Lu 4f": 0.003, "Fe 3d": 0.34, "B 2p": 0.19}}, "structure": {"cell": {"a": 5.013, "c": 7.022}, "sites": [["Lu", "1a", 0, 0, 0], ["Lu", "1b", 0, 0, 0.5], ["Fe", "2c", "1/3", "2/3", 0], ["Fe", "6i", 0.5, 0, 0.2848], ["B", "2d", "1/3", "2/3", 0.5]], "relaxed_in": "r²SCAN", "starting_structure": "a calculated one from the Materials Project"}, "ground_state": {"method": "r²SCAN", "program": "our DFT code", "energy_above_hull_meV_per_atom": 34, "magnetic_order": "ferromagnetic"}, "notes_on_the_results": {"notes": ["Within 1.5 eV of the Fermi level the density of states, per eV and atom and averaged over about 0.1 eV, is highest (1.74) at −1.35 eV. Within 1.5 eV of the Fermi level it is lowest (0.35) at −0.05 eV."]}, "run_times": {"this_property": ["Our DFT code, r²SCAN single point with density of states (12 atoms, 320 k-points, 2,250-point k-mesh for the density of states, spin-polarised): 42 s on 16 vCPUs (AMD EPYC)."]}}